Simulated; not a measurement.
{"formula": "BaNiO3", "space_group": "P6_3/mmc", "property": "band gap under pressure", "method": {"name": "r²SCAN+U (U = 2.4 eV on Ni), from cells of slightly less and more volume with the shape and atoms relaxed, at 0 K", "program": "dft", "known_error": "In our tests of r²SCAN on nine mostly stiff crystals without moments, the gap's dE/d ln V was on average 1.0 eV from the measured one and its dE/dP 7 meV per GPa, though a soft crystal's error per GPa can be many times that."}, "notes": ["The remaining notes are on the crystal's structure and ground state.", "In a compound of low-spin Fe, Co or Ni without moments, the gap in r²SCAN+U can be too wide as well as too narrow."], "caution": "Some of these results are doubtful; see the notes after them.", "structure": {"cell": {"a": 5.65, "c": 4.779}, "sites": [["Ba", "2c", "1/3", "2/3", 0.25], ["Ni", "2a", 0, 0, 0], ["O", "6h", 0.8531, 0.7062, 0.25]], "relaxed_in": "r²SCAN+U (U = 2.4 eV on Ni)", "starting_structure": "a measured one from the Crystallography Open Database"}, "values": {"gap_slope_with_pressure_meV_per_GPa": null, "gap_slope_with_log_volume_eV": null, "least_direct_gap_slope_with_log_volume_eV": null, "hydrostatic_bulk_modulus_GPa": 97.8}, "ground_state": {"method": "r²SCAN+U", "program": "dft", "energy_above_hull_meV_per_atom": 0, "band_gap_eV": 1.95, "magnetic_order": "none"}, "notes_on_the_results": {"notes": ["With 2% less and more volume (steps of 0.02 in ln V), and the shape and atoms relaxed, the pressure changes by +2.05 and −1.86 GPa, which is a bulk modulus of 97.8 GPa. Each 1% of volume changes a by 0.37% and c by 0.25%.", "The r²SCAN+U gap changes by +4 meV when squeezed and by −16 meV when stretched. Those make no single slope. The squeezed side alone gives a dE/d ln V of −0.20 eV and the stretched side −0.81, and neither counts as a result.", "The least direct gap changes by −7 meV when squeezed and by −6 meV when stretched. Those make no single slope. The squeezed side alone gives a dE/d ln V of 0.33 eV and the stretched side −0.28, and neither counts as a result."]}, "run_times": {"this_property": ["r²SCAN+U relaxation in a fixed cell, 5 runs (10 atoms, 392 k-points): from 8 s (1 step) to 46 s (3 steps) on 4 vCPUs (AMD EPYC), summing to 1.7 min.", "r²SCAN+U single point with band energies, 3 runs (10 atoms, 392 k-points, bands at 42 k-points): 6 to 7 s each on 4 vCPUs (AMD EPYC), summing to 19 s.", "Together these used 7.9 vCPU-minutes."]}}